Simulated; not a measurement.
{"subject": "A step of wet etching: the Ga–N bond of Ga(OH)F(H₂O)–NHGa(OH)₂(H₂O), attacked in water by H₃O⁺ (hydrolysis), with 3 further water molecules", "context": "The cluster is a free molecule that stands for one site of GaN, with no lattice to hold it. A metal starts with at most four neighbours here, fewer than it has in many solids, and so may react far more easily than its film. Its levels include its uptake of water, which is taken to be fast, so they aren't like for like with a nonmetal's. It can take up only the case's own few waters, which it shares with any second metal, so it may still have too few. The etchant is met in acid baths. Clusters and etchants are crossed systematically, so this needn't be a workable etch, and one step's rate isn't a film's etch rate.", "cluster_smiles": "[OH][Ga]([OH])(<-[OH2])[NH:2][Ga:1]([OH])(<-[OH2])[F]", "etchant_smiles": "[OH3+:3]", "numbered_atoms": "1 is the centre, 2 leaves it, and 3 or an atom like it attacks. Protons on N, O, S and halogens are free to move, so the names are of the starting forms.", "total_charge": 1, "method": {"search": "A learned potential (OrbMol-v2), with a correction for the solvent that we fitted to DFT, searched at random for the complexes, intermediates and saddles, with protons passing directly or by way of the other molecules. It kept only paths on which the named etchant breaks the named bond, though a water may bind the centre too, and which leave the cluster's other bonds whole. So an attack by another of the molecules, on another bond or on a capping group may be faster. It also left out structures with a further bridge to a metal, which can be much lower. Most of that search ran on a quicker network that we taught to copy the potential, which then refined the lowest. A second search tried more of the waters on each metal, and other ways of sharing them and their protons, at the minima and saddles of the likelier paths, and a third did so again at those that then seemed to decide the barrier. DFT converged those that seemed clearly lower, and ωB97M-V chose among them. B3LYP-D4 binds each of a metal's ligands about 10 kJ/mol more weakly than ωB97M-V. That, and its liking for H₃O⁺, were then allowed for in choosing those forms, the paths and the side wells. All structures are closed shells, so no path by way of radicals, or of the solid's own electrons and holes, was searched.", "structures_and_vibrations": "B3LYP-D4 in PySCF, in a C-PCM continuum of water with SMD's radii (but at least 2 Å for metals), then converged the lowest candidates, followed each saddle downhill to both its ends by relaxations in short steps, and gave the vibrations, by differences of its forces. Its basis is def2-SVP on H to F, and def2-TZVP on heavier atoms without the main groups' f functions, with diffuse functions on N, chalcogens and halogens. Every structure, vibration and energy here is from DFT or beyond. ", "energies": "Final energies are single points by PySCF, in the def2-TZVPD basis with density fitting, in SMD's continuum of water at 25 °C, with SMD18's radii for Br and I and at least 2 Å for each metal. Elements past Kr have def2's scalar-relativistic core potentials, and there is no other relativity, no spin–orbit coupling and no counterpoise correction. The second continuum is C-PCM, with 1.2 times the van der Waals radii (1.32 Å for H, and at least 2.4 Å for metals) and no surface tensions. The values in a vacuum are on the same structures. There most ions with two or more negative charges don't bind their last electrons, which only the basis holds in. CCSD(T) is a composite estimate of its basis limit in a vacuum, with ωB97M-V's solvation energy added: Hartree–Fock in quadruple zeta, MP2's correlation extrapolated from triple and quadruple zeta (both by PySCF), and Psi4's DLPNO-CCSD(T) less its local MP2 in triple zeta, with its normal cut-offs, but for a tight one on pairs and looser ones on triples. The bases are jun-cc-pV(n+d)Z for H, B to F and Al to Cl, cc-pwCVnZ for the d block, and aug-cc-pwCVnZ less its highest diffuse shell for the heavier p block, with core potentials from Cu on. The d block's outer cores and the heavier p block's d shells are correlated, and other cores are frozen. On 14 small reactions of ours, the local approximation was 0.014 eV (0.6% of their mean size) from canonical CCSD(T) on average, and at most 0.04 eV (3%), and bound every complex a little too weakly.", "charges_and_bond_orders": "Charges, Wiberg's bond orders (both in intrinsic atomic orbitals) and frontier levels are ωB97M-V's in SMD. Atoms are numbered by their lines in that point's own structure, and angles are in degrees.", "free_energies": "A free energy adds to each method's energy the zero-point and thermal terms of a rigid rotor and harmonic oscillator, with Grimme's free-rotor entropy for soft modes, at 1 mol/L. Each state is the lowest arrangement that was found for it, with no symmetry number or entropy of conformers, so values are for one bond. Changes of conformer and of hydrogen bonds, the moves of protons away from an intermediate's centre or within the reactants' and products' complexes, and a metal's uptake of water are all taken to be fast.", "barriers_and_rates": "The barrier is the largest rise in free energy along the path, from the separate reactants, their complex, or any intermediate that is reached before that rise's top. B3LYP-D4, with estimated thermal terms, judges which minima off the path are so reached. But where such a minimum seemed deep enough to raise the barrier, and its way in lay within about 30 kJ/mol of that top, ωB97M-V at 25 °C settles it for all methods. Every method's barrier is along the path that is lowest by ωB97M-V, which needn't be its own lowest. Rates are Eyring's, with no tunnelling or recrossing. The continuum is that of pure water at 25 °C at every temperature, which is a rough stand-in for a hot or concentrated bath, and its own entropy is counted in the energy. Bringing molecules together costs a gas's entropy here, so a barrier from the separate reactants probably grows too fast with temperature, by roughly 15 kJ/mol in 100 K, and these rates give no reliable activation energy."}, "known_errors": "These calculations missed their check against measurements, in every method. On 31 measured rates of molecules in water, ωB97M-V's barriers are 13 kJ/mol (17%) off on average, which is over a hundredfold in rate. It orders 49 of 53 clearly different pairs of molecules' rates rightly, but its differences are about as far off as the measured ones are large. Against 19 etch rates of Si, Ge and their compounds, each taken as one site's barrier, it's 27 kJ/mol (30%) off, and orders only 16 of 21 clear pairs rightly, so it doesn't predict selectivities. Its 22 activation energies are 30 kJ/mol (51%) too low on average. No molecule tested an oxidation, fluoride's attack on Si, or any bond of Si or Ge but Si–O, and nothing tested HfO₂, ZrO₂, a low-k film or any III–V compound but AlN. For metals, ωB97M-V's barriers are 15 kJ/mol (29%) too low on average for eight exchanges on dissolved Al and Ga. Against nine etch rates of metals' oxides they are 44 (54%) too low, and order only 8 of 14 clear pairs rightly. Water's own path also runs in such a bath, so a barrier above water's doesn't mean that this etchant slows the step. In our own tests, three new searches in place of the one, with an earlier and less thorough way of following them up, moved 102 barriers by 4 kJ/mol (6%) on average, 13 of them by over 10, and by at most 26. Converging and vibrating the structures again in a triple-zeta basis on every atom moved 21 smaller cases' barriers by 1.2 kJ/mol (1.4%) on average, and by at most 4. The forces leave out the grid's response. Adding it, on a finer grid, moved 34 structures' free energies by 0.3 kJ/mol on average (0.4% of a typical barrier), and by at most 3.", "separate_reactants": {"about": "The zero of every level is the cluster alone at 1 mol/L, and the etchant together with its waters at 1 mol/L, each in the continuum. The cluster's form has NH₂(Ga)(Ga) and OH(Ga) in place of the named form's NH(Ga)(Ga) and OH₂(Ga), since none was found that is clearly lower by ωB97M-V. Its metal has taken up no more water there, so the other levels include any that it then binds.", "cluster": {"centre": "Ga6", "centre's_charge": 1.42, "centre's_neighbours": [{"atoms": "Ga6–N5", "group": "NH₂(Ga), which leaves", "length_ang": 1.97, "bond_order": 0.52, "charge": -0.96, "hydrogen_bonds_accepted": 0}, {"atoms": "Ga6–O7", "group": "OH", "length_ang": 1.871, "bond_order": 0.59, "charge": -0.86, "hydrogen_bonds_accepted": 1, "angle_from_the_leaving_atom": 103}, {"atoms": "Ga6–O8", "group": "OH", "length_ang": 1.834, "bond_order": 0.71, "charge": -0.94, "hydrogen_bonds_accepted": 0, "angle_from_the_leaving_atom": 114}, {"atoms": "Ga6–F9", "group": "F", "length_ang": 1.825, "bond_order": 0.57, "charge": -0.64, "hydrogen_bonds_accepted": 0, "angle_from_the_leaving_atom": 108}], "highest_filled_eV": -10.938, "lowest_empty_eV": 0.304, "imaginary_modes_counted_as_real_per_cm": ["13i"]}, "etchant_with_its_waters": {"molecules": "H₃O⁺ + 3 H₂O", "highest_filled_eV": -12.24, "imaginary_modes_counted_as_real_per_cm": ["30i"]}}, "mechanism": "hydrolysis, in which the metal's uptake of water isn't counted as a step of its own", "lowest_path_found": [{"point": "the reactants' complex", "molecules": "Ga₂H₁₃NO₇F⁺ + 2 H₂O", "free_energy_at_25_C_kJ_per_mol": {"ωB97M-V": -25.1, "PBE0-D3(BJ)": -13.5, "r²SCAN-D4": -30.1, "LC-ωPBE-D3(BJ)": -12.3, "ωB97M-V in C-PCM": -31.7}, "energy_without_thermal_terms_by_ωB97M-V_kJ_per_mol": -117.3, "centre": "Ga6", "centre's_charge": 1.34, "centre's_neighbours": [{"atoms": "Ga6–N5", "group": "NH₂(Ga), which leaves", "length_ang": 2.007, "bond_order": 0.5, "charge": -0.95, "hydrogen_bonds_accepted": 0}, {"atoms": "Ga6–O8", "group": "OH₂", "length_ang": 2.066, "bond_order": 0.36, "charge": -0.69, "hydrogen_bonds_accepted": 0, "angle_from_the_leaving_atom": 87}, {"atoms": "Ga6–F9", "group": "F", "length_ang": 1.854, "bond_order": 0.53, "charge": -0.66, "hydrogen_bonds_accepted": 0, "angle_from_the_leaving_atom": 172}, {"atoms": "Ga6–O11", "group": "OH₂", "length_ang": 2.038, "bond_order": 0.38, "charge": -0.7, "hydrogen_bonds_accepted": 0, "angle_from_the_leaving_atom": 91}, {"atoms": "Ga6–O12", "group": "OH₂", "length_ang": 2.034, "bond_order": 0.39, "charge": -0.71, "hydrogen_bonds_accepted": 0, "angle_from_the_leaving_atom": 98}, {"atoms": "Ga6–O13", "group": "OH₂", "length_ang": 2.109, "bond_order": 0.33, "charge": -0.68, "hydrogen_bonds_accepted": 0, "angle_from_the_leaving_atom": 88}]}, {"point": "saddle 1", "what": "Between the two ends of its descents, Ga6–N5 breaks and H19 moves from O7 to N5.", "unstable_mode_per_cm": "135i", "that_mode_mostly_changes": ["N5–Ga6", "N5–H19"], "free_energy_at_25_C_kJ_per_mol": {"ωB97M-V": 46.7, "PBE0-D3(BJ)": 47.4, "r²SCAN-D4": 43.2, "LC-ωPBE-D3(BJ)": 55.6, "ωB97M-V in C-PCM": 32.5}, "energy_without_thermal_terms_by_ωB97M-V_kJ_per_mol": -26.3, "centre": "Ga6", "centre's_charge": 1.42, "centre's_neighbours": [{"atoms": "Ga6–N5", "group": "NH₂(Ga), which leaves", "length_ang": 2.907, "bond_order": 0.12, "charge": -0.99, "hydrogen_bonds_accepted": 1}, {"atoms": "Ga6–O7", "group": "OH₂", "length_ang": 1.935, "bond_order": 0.44, "charge": -0.7, "hydrogen_bonds_accepted": 0, "angle_from_the_leaving_atom": 69}, {"atoms": "Ga6–O8", "group": "OH", "length_ang": 1.845, "bond_order": 0.64, "charge": -0.86, "hydrogen_bonds_accepted": 1, "angle_from_the_leaving_atom": 80}, {"atoms": "Ga6–F9", "group": "F", "length_ang": 1.832, "bond_order": 0.56, "charge": -0.65, "hydrogen_bonds_accepted": 0, "angle_from_the_leaving_atom": 167}, {"atoms": "Ga6–O12", "group": "OH", "length_ang": 1.848, "bond_order": 0.64, "charge": -0.86, "hydrogen_bonds_accepted": 1, "angle_from_the_leaving_atom": 79}], "other_changing_bonds": [{"atoms": "N5–H19", "length_ang": 2.125, "bond_order": 0.03}]}, {"point": "the products' complex", "molecules": "GaH₁₀NO₄²⁺ + GaH₃O₃F⁻ + 2 H₂O", "free_energy_at_25_C_kJ_per_mol": {"ωB97M-V": -32.1, "PBE0-D3(BJ)": -30.3, "r²SCAN-D4": -41.7, "LC-ωPBE-D3(BJ)": -25.0, "ωB97M-V in C-PCM": -33.4}, "energy_without_thermal_terms_by_ωB97M-V_kJ_per_mol": -126.2, "centre": "Ga6", "centre's_charge": 1.43, "centre's_neighbours": [{"atoms": "Ga6–N5", "group": "NH₃(Ga), which leaves", "length_ang": 3.691, "bond_order": 0, "charge": -0.78, "hydrogen_bonds_accepted": 0}, {"atoms": "Ga6–O7", "group": "OH", "length_ang": 1.861, "bond_order": 0.6, "charge": -0.87, "hydrogen_bonds_accepted": 1}, {"atoms": "Ga6–O8", "group": "OH", "length_ang": 1.866, "bond_order": 0.6, "charge": -0.88, "hydrogen_bonds_accepted": 1}, {"atoms": "Ga6–F9", "group": "F", "length_ang": 1.823, "bond_order": 0.59, "charge": -0.63, "hydrogen_bonds_accepted": 0}, {"atoms": "Ga6–O10", "group": "OH", "length_ang": 1.855, "bond_order": 0.62, "charge": -0.86, "hydrogen_bonds_accepted": 2}]}], "barrier": {"at_25_C_kJ_per_mol": {"ωB97M-V": 71.9, "PBE0-D3(BJ)": 61.0, "r²SCAN-D4": 73.3, "LC-ωPBE-D3(BJ)": 67.8, "ωB97M-V in C-PCM": 64.2}, "range_over_the_methods_kJ_per_mol": 12.3, "that_range_as_percent_of_ωB97M-V's_barrier": 17, "by_ωB97M-V_it_runs": "from the reactants' complex to saddle 1", "its_parts_by_ωB97M-V_kJ_per_mol": {"energy_in_a_vacuum": 67.9, "the_continuum": 23.2, "zero_point_energy": -13.2, "thermal_enthalpy": 2.5, "minus_T_times_entropy": -8.4}, "the_same_rise_by_the_structures'_B3LYP-D4_kJ_per_mol": 64.4}, "rates": [{"celsius": 25, "barrier_by_ωB97M-V_kJ_per_mol": 71.9, "log10_of_the_rate_per_second_with_1_mol_per_L_of_etchant": {"ωB97M-V": 0.2, "PBE0-D3(BJ)": 2.1, "r²SCAN-D4": 0.0, "LC-ωPBE-D3(BJ)": 0.9, "ωB97M-V in C-PCM": 1.6}}, {"celsius": 80, "barrier_by_ωB97M-V_kJ_per_mol": 71.1, "log10_of_the_rate_per_second_with_1_mol_per_L_of_etchant": {"ωB97M-V": 2.4, "PBE0-D3(BJ)": 4.0, "r²SCAN-D4": 2.2, "LC-ωPBE-D3(BJ)": 2.9, "ωB97M-V in C-PCM": 3.5}}, {"celsius": 160, "barrier_by_ωB97M-V_kJ_per_mol": 75.5, "log10_of_the_rate_per_second_with_1_mol_per_L_of_etchant": {"ωB97M-V": 3.9, "PBE0-D3(BJ)": 3.8, "r²SCAN-D4": 4.3, "LC-ωPBE-D3(BJ)": 2.8, "ωB97M-V in C-PCM": 5.4}}], "net_reaction": {"about": "That bond's reaction with the neutral reagent, between separate molecules in the continuum with no explicit water, each at 1 mol/L but for water, which is pure. The form of [OH][Ga]([OH])(<-[OH2])[NH][Ga]([OH])(<-[OH2])[F] that is used has NH₂(Ga)(Ga) and OH(Ga) in place of the named form's NH(Ga)(Ga) and OH₂(Ga), since none was found that is clearly lower by ωB97M-V. The form of [NH2][Ga]([OH])([OH])<-[OH2] that is used has NH₃(Ga) and OH(Ga) in place of the named form's NH₂(Ga) and OH₂(Ga), since none was found that is clearly lower by ωB97M-V. Against eight measured equilibria, ωB97M-V's net reactions are 28 kJ/mol (109%) too favourable for the four in which HF replaces a borate's OH, and 6 (47%) off on average for the rest.", "smiles": "O + [OH][Ga]([OH])(<-[OH2])[NH][Ga]([OH])(<-[OH2])[F] >> [NH2][Ga]([OH])([OH])<-[OH2] + [OH][Ga]([OH])(<-[OH2])[F]", "free_energy_at_25_C_kJ_per_mol": {"ωB97M-V": -4.9, "PBE0-D3(BJ)": 1.9, "r²SCAN-D4": -1.8, "LC-ωPBE-D3(BJ)": -1.0, "CCSD(T)": -6.9, "ωB97M-V in C-PCM": 0.2}, "energy_without_thermal_terms_by_ωB97M-V_kJ_per_mol": 19.8}, "starts_in_the_search": 11068, "series": ["M(OH)F(H₂O)–NHM(OH)₂(H₂O), in which what changes is the element M", "Ga(OH)F(H₂O)–NHGa(OH)₂(H₂O) with each etchant"], "structures_ang": {"the separate cluster": ["O -1.006 2.679 -1.173", "Ga -0.917 1.040 -0.368", "O -2.308 0.341 0.593", "O -0.546 -0.262 -1.807", "N 0.690 0.874 0.736", "Ga 1.418 -0.942 0.970", "O 1.210 -1.701 -0.728", "O 0.675 -1.863 2.370", "F 3.200 -0.784 1.328", "H -1.899 2.882 -1.491", "H -3.154 0.422 0.128", "H -0.225 0.135 -2.634", "H 0.174 -0.942 -1.479", "H 1.424 1.472 0.338", "H 1.056 -2.658 -0.704", "H 0.492 1.266 1.664", "H -0.283 -1.960 2.257"], "the reactants' complex": ["O 1.654 3.103 1.271", "Ga 1.230 1.423 0.664", "O 1.732 1.003 -1.093", "O 1.736 0.017 1.812", "N -0.706 1.164 0.503", "Ga -1.305 -0.688 0.016", "O -0.252 1.565 -2.851", "O -0.566 -1.283 1.851", "F -2.028 -2.378 -0.228", "O 2.305 -2.341 0.586", "O -2.020 -0.028 -1.774", "O 0.392 -1.274 -0.941", "O -3.158 -0.270 0.933", "H 1.006 -1.834 -0.385", "H 0.339 -0.870 2.007", "H 0.965 -0.493 -1.193", "H 0.558 1.416 -2.296", "H -1.079 1.834 -0.178", "H -1.360 0.564 -2.269", "H -0.451 -2.244 1.927", "H 2.679 1.052 -1.287", "H -3.600 0.553 0.661", "H 2.097 -3.066 1.194", "H 2.247 -1.517 1.132", "H -2.260 -0.748 -2.380", "H 0.008 1.343 -3.758", "H 2.611 3.255 1.291", "H 2.176 0.315 2.622", "H -3.799 -0.982 0.768", "H -1.149 1.409 1.394"], "saddle 1": ["O 0.283 1.702 1.016", "Ga -0.405 0.094 1.835", "O -0.958 0.679 3.474", "O -1.983 -0.350 0.789", "N 0.804 -1.251 1.315", "Ga 0.853 -0.896 -1.570", "O 1.955 -2.396 -1.039", "O -0.927 -1.317 -1.323", "F 1.168 -0.965 -3.373", "O -1.566 3.424 0.361", "O -3.708 1.675 0.475", "O 1.519 0.732 -1.007", "O 4.385 -2.392 -1.903", "H 0.784 1.437 0.166", "H -1.248 -0.050 4.043", "H -2.648 0.379 0.645", "H 2.919 -2.390 -1.375", "H 1.707 -1.107 1.776", "H 1.960 -2.385 -0.061", "H -1.677 -0.715 -0.118", "H -1.422 -1.285 -2.156", "H 4.603 -1.555 -2.345", "H -2.399 2.902 0.418", "H -1.671 4.153 0.992", "H -4.325 1.760 1.220", "H -4.269 1.638 -0.318", "H 1.695 1.320 -1.758", "H -0.411 2.398 0.775", "H 4.518 -3.074 -2.583", "H 0.468 -2.166 1.629"], "the products' complex": ["O -2.413 -0.911 0.163", "Ga -0.795 -1.074 -1.079", "O 0.944 -0.936 -2.207", "O 0.266 -1.548 0.464", "N -1.093 0.820 -1.612", "Ga -0.564 1.618 1.953", "O 0.220 0.014 2.477", "O -2.334 1.318 1.443", "F -0.505 2.870 3.277", "O 0.402 2.147 0.460", "O 2.363 0.836 -0.833", "O 2.894 -1.649 0.203", "O -1.400 -2.466 -2.100", "H -2.441 -0.052 0.725", "H 1.446 -1.765 -2.274", "H 0.188 -0.948 1.298", "H 1.255 -1.670 0.327", "H -2.954 1.376 2.185", "H -0.227 -0.381 3.241", "H -2.080 1.087 -1.568", "H -2.498 -1.653 0.784", "H -0.567 1.447 -0.969", "H -0.765 0.997 -2.566", "H 0.463 3.110 0.371", "H 1.685 1.356 -0.318", "H 2.952 1.485 -1.246", "H 3.320 -1.691 1.073", "H 2.943 -0.705 -0.071", "H -2.270 -2.770 -1.802", "H 1.565 -0.263 -1.798"]}, "run_times": ["search by a learned potential (OrbMol-v2) plus a model of solvation (30 atoms): 804 s on 32 vCPUs (AMD EPYC).", "convergence of saddles, with the descents to their ends, by B3LYP-D4 in C-PCM water, in PySCF, 2 runs (30 atoms): 406 to 978 s each on 16 vCPUs (Intel Xeon).", "relaxation of the lowest candidates by B3LYP-D4 in C-PCM water, in PySCF, 4 runs (30 atoms): 452 to 580 s each on 16 vCPUs (AMD EPYC, Intel Xeon).", "search by a learned potential (OrbMol-v2) plus a model of solvation, 10 runs (11 to 30 atoms): 32 to 853 s each on 16 vCPUs (AMD EPYC, Intel Xeon).", "vibrations by B3LYP-D4 in C-PCM water, in PySCF, 4 runs (30 atoms): 864 to 1,502 s each on 32 vCPUs (AMD EPYC, Intel Xeon).", "def2-TZVPD single points in PySCF, in four functionals in SMD water, and in ωB97M-V also in C-PCM and a vacuum, 6 runs (30 atoms): 692 to 1,002 s each on 8 vCPUs (AMD EPYC, Intel Xeon).", "relaxation of the lowest candidates by B3LYP-D4 in C-PCM water, in PySCF (17 atoms): 261 s on 8 vCPUs (Intel Xeon).", "vibrations by B3LYP-D4 in C-PCM water, in PySCF (17 atoms): 430 s on 16 vCPUs (AMD EPYC).", "relaxation of the lowest candidates by B3LYP-D4 in C-PCM water, in PySCF, 4 runs (3 to 13 atoms): 17 to 157 s each on 4 vCPUs (AMD EPYC, Intel Xeon).", "vibrations by B3LYP-D4 in C-PCM water, in PySCF, 4 runs (3 to 13 atoms): 7 to 186 s each on 4 vCPUs (AMD EPYC, Intel Xeon).", "search by a learned potential (OrbMol-v2) plus a model of solvation, 2 runs (3 to 9 atoms): 10 to 130 s each on 4 vCPUs (AMD EPYC).", "def2-TZVPD single points in PySCF, in four functionals in SMD water, and in ωB97M-V also in C-PCM and a vacuum, 5 runs (3 to 17 atoms): 18 to 381 s each on 4 vCPUs (AMD EPYC)."]}